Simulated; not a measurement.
{"formula": "Ag2ZnBr4", "space_group": "I-42m", "property": "electric field gradients and quadrupole couplings", "method": {"name": "r²SCAN+rVV10", "program": "dft", "known_error": "In our tests on 74 crystals, 83 quadrupole couplings of various elements lay typically 10% from the measured ones, and within 25% four times in five, though small ones can be far off."}, "notes": ["The gradients are for atoms at rest. Vzz is the tensor's principal value of largest size. A coupling is the size of eQVzz/h, for the isotope's tabulated quadrupole moment Q (Stone, IAEA, INDC(NDS)-0833, 2021).", "The remaining notes are on the crystal's structure and ground state.", "r²SCAN+rVV10 puts Cu's and Ag's filled d levels too high, so such a compound's gap is typically 1 to 2 eV too narrow, and can close."], "structure": {"cell": {"a": 5.915, "c": 11.648}, "sites": [["Ag", "4d", 0, 0.5, 0.25], ["Zn", "2a", 0, 0, 0], ["Br", "8i", 0.2481, 0.2481, 0.1064]], "relaxed_in": "r²SCAN+rVV10", "starting_structure": "a calculated one, made by putting other elements into a structure from the Materials Project or the Crystallography Open Database and relaxing it with the learned potential PET-OMat"}, "values": {"sites": {"Ag": {"Vzz_1e21_V_per_m2": -2.39, "asymmetry": 0.0}, "Zn": {"Vzz_1e21_V_per_m2": 1.48, "asymmetry": 0.0, "isotope": "67Zn", "quadrupole_coupling_size_MHz": 4.36, "highest_NQR_line_MHz": 1.31}, "Br": {"Vzz_1e21_V_per_m2": 16.4, "asymmetry": 0.72, "Vzz_axis": "towards a neighbouring Zn", "isotope": "79Br", "quadrupole_coupling_size_MHz": 123, "highest_NQR_line_MHz": 66.5}}}, "ground_state": {"method": "r²SCAN+rVV10", "program": "dft", "energy_above_hull_meV_per_atom": 43, "magnetic_order": "none"}, "notes_on_the_results": {"notes": ["By Löwdin's projections, Br's p orbital along the axis of Vzz holds 1.79 electrons, and the two across it 1.89 each on average. These counts move charge from anions to cations, so they compare only between sites with like neighbours, and to about 0.03 electron. In our tests an imbalance of under 0.2 electron followed the gradient poorly.", "The remaining notes are on the crystal's structure and ground state.", "Another structure of this formula, one built by analogy with a form of Ag₂ZnI₄, in space group Pmn2_1, lies 9 meV per atom below the crystal."]}, "run_times": {"this_property": ["r²SCAN+rVV10 single point with electric field gradients (7 atoms, 200 k-points): 19 s on 4 vCPUs (AMD EPYC).", "r²SCAN+rVV10 single point (7 atoms, 200 k-points): 28 s on 4 vCPUs (Intel Xeon).", "Together these used 3.1 vCPU-minutes."]}}